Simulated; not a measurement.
{"formula": "MnFe3", "space_group": "I4/mmm", "property": "magnetic ground state among collinear orders", "method": {"name": "r²SCAN", "program": "dft", "known_error": "On metals of V to Ni other than oxides and halides in our tests, it told rightly whether a magnet has a net moment or is an antiferromagnet in 82 of 96, made strong magnets' net moments 14% too large on average, and gave moments to 13 of 22 that have no magnetic order. Its competing phases and elements may have used one too. Put on one zero, their energies agreed within 0.13 meV per atom in nine of ten, but about one magnetic run in fifty ended in another state."}, "notes": ["The moments are spins alone, and a site's is that within a sphere whose radius is about 0.4 of its atom's shortest bond.", "A label such as Fe1 counts that element's sites, in the structure's order.", "Moments that are too large can reverse the polarisation's sign, as they do in iron.", "r²SCAN puts the magnetic metals Cr, Fe and Co too low in energy beside many of their compounds, so one that has been made can seem unstable, most of all where that element is among its competing phases.", "In our tests r²SCAN made most magnetic metals' net moments too large, a few by over half. A weak moment can be several times too large, and even a large one may not be real."], "caution": "Some of these results are doubtful; see the notes after them.", "values": {"magnetic_order": "ferrimagnetic", "kind_of_order_is_decided_in_this_method": true, "net_moment_μB_per_formula_unit": 7.69, "magnetisation_T": 1.82, "site_moments_μB": {"Mn": [3.44, -3.59], "Fe1": [3.02, 2.33], "Fe2": 2.74}, "spin_polarisation_at_fermi_level_percent": -36, "list_of_orders": [{"order": "the ground state's order (spins opposed in half of the Fe2–Mn pairs at 2.55 Å, none of the Fe1–Fe2 pairs at 2.55 Å and half of the Fe1–Mn pairs at 2.70 Å)", "energy_meV_per_magnetic_atom": -32}, {"order": "parallel spins", "energy_meV_per_magnetic_atom": 0}, {"order": "Fe opposed to Mn (spins opposed in all of the Fe2–Mn pairs at 2.55 Å, none of the Fe1–Fe2 pairs at 2.55 Å and all of the Fe1–Mn pairs at 2.70 Å)", "energy_meV_per_magnetic_atom": 33}]}, "structure": {"cell": {"a": 3.817, "c": 6.741}, "sites": [["Mn", "2a", 0, 0, 0], ["Fe", "2b", 0, 0, 0.5], ["Fe", "4d", 0, 0.5, 0.25]], "relaxed_in": "r²SCAN", "starting_structure": "a calculated one from the Alexandria database"}, "ground_state": {"method": "r²SCAN", "program": "dft", "energy_above_hull_meV_per_atom": 106}, "notes_on_the_results": {"notes": ["By their coarse meshes of k-points, the list's energies can be several meV off.", "The polarisation is averaged over about 0.1 eV, and is negative since it favours the minority spin.", "The crystal's relaxation moved far from the starting structure.", "The crystal's relaxation began in space group Pmmn with 8 atoms in the primitive cell, and ended within 0.03 Å of the higher symmetry of space group I4/mmm.", "Spins are opposed in half of the Fe2–Mn pairs at 2.55 Å and in half of the Fe1–Mn pairs at 2.70 Å.", "This is the lowest state found from 33 collinear starts. The list's distances and energies, per Mn or Fe atom, are from rougher runs with fewer k-points, on one structure close to the final one. With the two compared states relaxed and with the full k-points, this state lies 12.8 meV per Mn or Fe atom below parallel spins. The list leaves out further states, from +149 up.", "In its magnetic order, a distortion shifts atoms by up to 0.03 Å, which is averaged out in the structure that is given."]}}